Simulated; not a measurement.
{"formula": "Tb2Co2Al", "space_group": "Immm", "property": "magnetic ordering temperature, exchange couplings and magnons", "method": {"name": "r²SCAN linear response, with a classical Monte Carlo", "program": "Our DFT code and UppASD 6.0.2"}, "notes": ["The spins are turned slightly, with all the electrons free to relax, and the energy is mapped on E = −Σ J e·e over pairs of unit vectors, so a positive J favours parallel spins.", "The Curie–Weiss temperature is much rougher than an ordering temperature, and can have the wrong sign where couplings compete.", "A coupling's neighbours are the number of such pairs that an atom of its first site has, on average.", "The remaining notes are on the crystal's structure and ground state.", "Tb is calculated as trivalent, with its 4f electrons held in the core, so their moment and levels are left out. Its PAW file is pslibrary's, regenerated with an added f projector that was set by agreement with VASP.", "r²SCAN puts the magnetic metals Cr, Fe and Co too low in energy beside many of their compounds, so one that has been made can seem unstable, most of all where that element is among its competing phases.", "r²SCAN can give a metal moments that are too large, or that the real one lacks, and can choose the wrong order."], "caution": "Some of these results are doubtful; see the notes after them.", "values": {"neel_temperature_without_4f_moments_K": null, "mean_field_temperature_without_4f_moments_K": 533, "curie_weiss_temperature_without_4f_moments_K": 441, "model_keeps_the_order": true, "magnon_bandwidth_meV": 690, "fastest_magnon_speed_km_per_s": 36, "mean_spins_with_what_they_induce_μB": {"Co": 0.77}, "chief_couplings": [{"pair": "Co–Co", "distance_Å": 2.27, "neighbours": 1, "spins": "parallel", "J_meV": 97.8}, {"pair": "Co–Co", "distance_Å": 3.07, "neighbours": 1, "spins": "opposed", "J_meV": -4.5}, {"pair": "Co–Co", "distance_Å": 4.12, "neighbours": 2, "spins": "opposed", "J_meV": -1.5}, {"pair": "Co–Co", "distance_Å": 4.76, "neighbours": 4, "spins": "half opposed", "J_meV": -2.4}, {"pair": "Co–Co", "distance_Å": 5.14, "neighbours": 2, "spins": "parallel", "J_meV": 11.2}, {"pair": "Co–Co", "distance_Å": 5.33, "neighbours": 2, "spins": "opposed", "J_meV": -5.2}, {"pair": "Co–Co", "distance_Å": 5.44, "neighbours": 8, "spins": "half opposed", "J_meV": 1.0}]}, "structure": {"cell": {"a": 4.12, "b": 5.332, "c": 8.542}, "sites": [["Tb", "4i", 0, 0, 0.2951], ["Co", "4g", 0, 0.2876, 0], ["Al", "2b", 0, 0.5, 0.5]], "relaxed_in": "r²SCAN", "starting_structure": "a calculated one from the Materials Project"}, "measured": ["The measured magnetic order is ferrimagnetic, at 2 K, by neutron diffraction, on a polycrystal (Morozkin et al., Journal of Magnetism and Magnetic Materials, 2017). The calculation holds the 4f electrons of Tb in the core, and so leaves out their moments.", "The measured Curie temperature is 98 K, by magnetisation measurements, on a polycrystal (Morozkin et al., Journal of Magnetism and Magnetic Materials, 2017). The calculation holds the 4f electrons of Tb in the core, and so leaves out their moments.", "Another published value of the Curie temperature is about 111 K, by neutron diffraction, on a polycrystal (Morozkin et al., Journal of Magnetism and Magnetic Materials, 2017). The calculation holds the 4f electrons of Tb in the core, and so leaves out their moments.", "A real order can be non-collinear, or repeat over a longer distance than any of the few arrangements that are calculated."], "ground_state": {"method": "r²SCAN", "program": "our DFT code", "energy_above_hull_meV_per_atom": 12, "magnetic_order_without_4f_moments": "antiferromagnetic"}, "notes_on_the_results": {"notes": ["In this calculation it is a metal. The 4f spins of Tb are left out, since those electrons are held in the core. So these results are for the other spins alone. In the real crystal the 4f spins couple to those, which can change the order, its temperature and its magnons, most where the other spins' own couplings are weak.", "All of one atom's couplings add up to: Co +138 meV. In such a sum each counts as positive where it favours this order. The model fades them out between 12 and 24 Å, and each sum is of the faded ones, though the chief couplings are given whole. In the model, parallel spins lie 12 meV per spin above this order, with the structure held.", "This order isn't quite stable in the model, but cooling it in UppASD finds nothing that is lower by a thousandth of its energy. But our DFT code, with all the couplings that its k-mesh gives and none faded out, warned that the order is unstable. So it is doubtful that the order holds, though the model keeps it.", "In a classical Monte Carlo (UppASD) it orders at 173 K, against 533 K in mean field. In one direction the order has next to no stiffness, so the Monte Carlo's figure depends much on the shape of the sample that was simulated, and isn't given as a value.", "The magnons are from linear spin-wave theory without anisotropy. The long waves' speed in the slowest direction couldn't be settled. The higher magnons would be broadened by the electrons' spin flips. The model holds these small moments at a fixed size, so its magnons may be far off.", "The response is on a k-mesh of 486 points, with a smearing of 0.1 eV.", "A metal's distant couplings converge slowly. In our test on 142 metals of up to 16 atoms, by the force theorem, a k-mesh 1.5 times as fine, with the couplings faded out by 36 Å, changed the mean-field temperature by a median 1%. It changed those stiffnesses and magnon speeds that we would give as values by a median 3%, and one in ten by over 14%, and it reversed the order's stability against small turns in 9 of the metals.", "The remaining notes are on the crystal's structure and ground state.", "In its magnetic order, a distortion strains the crystal by up to 0.4% and shifts atoms by up to 0.02 Å, which is averaged out in the structure that is given."]}, "run_times": {"this_property": ["Our DFT code, r²SCAN single point (10 atoms, 100 k-points, spin-polarised, light settings): 15 s on 4 vCPUs (AMD EPYC).", "Our DFT code, r²SCAN single point with exchange couplings (10 atoms, 486 k-points, spin-polarised): 5.6 min on 16 vCPUs (Intel Xeon).", "UppASD, classical Heisenberg Monte Carlo temperature scan with the model's ground state and spin waves (4 spins and 2,514 couplings per cell, supercells of some thousands of spins): 5.9 min on 4 vCPUs (AMD EPYC).", "Together these used 1.9 vCPU-hours."]}}